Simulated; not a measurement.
{"formula": "PtP2O6", "space_group": "Pmna", "property": "surface energy and band edges", "of": {"face": "(0 1 0)", "terminations": ["half a plane of Pt, with 2 O at 1.21 Å beneath it as cut", "half a plane of Pt, with 2 O at 1.21 Å beneath it as cut"]}, "method": {"name": "r²SCAN on a slab, with HSE06 for the band edges that are marked so", "program": "dft", "known_error": "In our tests on ten faces, ionisation energies were on average 0.4 eV off in HSE06 and 0.8 in r²SCAN, and up to 1.1 and 1.7 too low (MgO), and seven faces' affinities 0.3 and 0.4 eV off on average, and up to 0.9 and 1.2; the surface energy is untested."}, "notes": ["The band edges given are the crystal's own.", "The surface stress is rough: in our test on one face of a metal, it went from 0.8 to 1.9 N/m with the mesh and the thickness.", "The cut leaves half of one plane on each side, and a face that ends in a whole plane can have very different values.", "The cut breaks 7.5 Pt–O (2.01 Å) bonds per nm², for the two new faces together.", "The slab's two sides end in the same planes, but their atoms may lie differently, so its energy and stress are their means, and any pair of numbers has one for each.", "The slab is bare and stoichiometric. A learned potential (PET-OMat) chose its cut and starting positions, from which r²SCAN relaxed it, with its middle held. A reconstruction may have been missed.", "The remaining notes are on the crystal's structure and ground state.", "In our tests on compounds of Rh, Ir, Pd, Pt or Au with oxygen or a halogen, the gap in r²SCAN was typically 30 to 50% narrower than HSE06's, which may itself be too wide.", "With spin–orbit coupling a gap in r²SCAN is usually too narrow, so it needn't be nearer the real one than the gap without."], "caution": "Some of these results are doubtful; see the notes after them.", "structure": {"cell": {"a": 12.47, "b": 4.584, "c": 4.286}, "sites": [["Pt", "2a", 0, 0, 0], ["P", "4f", 0.1723, 0.5, 0], ["O", "4g", 0.25, 0.3531, 0.25], ["O", "8i", 0.114, 0.264, 0.8277]], "relaxed_in": "r²SCAN", "starting_structure": "a guess, made by putting other elements into another crystal's structure, and relaxing or resizing it with learned potentials", "slab": {"atoms": 180, "thickness_A": 22.9, "surface_cell": {"a": 8.57, "b": 12.47, "gamma": 90.0}}}, "values": {"mean_surface_energy_J_per_m2": 1.1, "ionisation_energy_eV": [7.95, 7.94], "electron_affinity_eV": [5.04, 5.04], "ionisation_energy_hse06_eV": [8.52, 8.43], "electron_affinity_hse06_eV": [4.12, 4.04], "work_function_eV": [7.8, 7.79], "mean_tensile_surface_stress_averaged_over_directions_N_per_m": -1.0, "outer_atoms_move_out_from_slab_middle_A": [{"Pt": -0.74}, {"Pt": {"least": -0.88, "greatest": -0.71}}]}, "ground_state": {"method": "r²SCAN", "program": "dft", "energy_above_hull_meV_per_atom": 0, "magnetic_order": "none"}, "notes_on_the_results": {"notes": ["Relaxing doubles the face's cell.", "It moves Pt atoms by up to 2.3 Å, so the values are of a face that has rearranged, and may no longer end as it was cut.", "The slab has next to no gap, because its faces have states of their own or charge passes between them. Moments or a larger reconstruction could open a gap and lower the energy.", "HSE06 was run on a mesh that is coarse for a slab with no gap, so its band edges are less sure.", "The values leave out spin–orbit coupling, which takes the crystal's gap from 2.90 to 2.68 eV, and can move both band edges."]}, "run_times": {"this_property": ["The learned potential PET-OMat, first guess at the structure, which DFT may not use (18 atoms): 12 s on 4 vCPUs (AMD EPYC).", "The learned potential PET-OMat, screening and relaxations of candidate slabs, 3 runs (at most 128 atoms): from 4.6 min (1 face) to 22 min (13 faces) on 16 vCPUs (AMD EPYC), summing to 32 min.", "r²SCAN single point, 17 runs: from 13 s (36 atoms, 96 k-points) to 7.1 min (180 atoms, 35 k-points, cell with vacuum) on 16 vCPUs (AMD EPYC), summing to 27 min.", "r²SCAN single point, 3 runs: from 10 s (18 atoms, 60 k-points) to 24 s (36 atoms, 36 k-points) on 4 vCPUs (AMD EPYC), summing to 45 s.", "r²SCAN relaxation in a fixed cell, 7 runs (cell with vacuum): from 54 s (108 atoms, 4 k-points, 7 steps) to 8.6 min (180 atoms, 15 k-points, 8 steps) on 16 vCPUs (AMD EPYC), summing to 20 min.", "r²SCAN single point with band energies, 3 runs (180 atoms, cell with vacuum): from 3.2 min (6 k-points, bands at 12 k-points) to 9.8 min (35 k-points, bands at 14 k-points) on 16 vCPUs (AMD EPYC), summing to 19 min.", "r²SCAN single point with band energies (18 atoms, 36 k-points, bands at 1 k-point): 11 s on 4 vCPUs (AMD EPYC).", "HSE06 single point with band energies (18 atoms, 36 k-points, bands at 6 k-points): 21 s on 16 vCPUs (AMD EPYC).", "HSE06 single point, 3 runs (108 atoms, cell with vacuum): from 1.8 min (2 k-points) to 12 min (6 k-points) on 16 vCPUs (AMD EPYC), summing to 17 min.", "Together these used 30 vCPU-hours.", "These runs were for 5 cuts of its faces together."]}}